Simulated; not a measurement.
{"formula": "Zn4V2O9", "space_group": "P2_1", "property": "point defect", "of": {"defect": "F on O's site", "site": ["O", "2a", 0.0115, 0.1824, 0.0794]}, "method": {"name": "HSE06 supercell at one k-point, with the atoms held where r²SCAN left them after a search in PBEsol, and corrected for its size", "program": "VASP 6.6.1, with our DFT code for the band gap and the permittivities, and pydefect 0.10.1 for the correction", "known_error": "Twenty donors' levels were 0.13 eV from measured ones on average, but the eight deeper than 0.1 eV were 0.3 off and the worst 1.2."}, "notes": ["Only the nearest neighbours are listed, so longer bonds may be left out.", "In such a compound of V, HSE06's gap may be too wide as well as too narrow, and the levels' depths err with it.", "The remaining notes are on the crystal's structure and ground state.", "In our tests on thirteen oxides of pentavalent V, the gap in r²SCAN was from 13% narrower than the measured one to 30% wider, and more often wider."], "caution": "Some of these results are doubtful; see the notes after them.", "values": {"host_band_gap_eV": 3.99, "stable_charges": [1, 0], "transition_levels": [{"charges": "+1/0", "above_valence_band_eV": 2.58, "below_conduction_band_eV": 1.41}]}, "structure": {"cell": {"a": 9.668, "b": 8.135, "c": 10.326, "beta": 117.27}, "sites": [["Zn", "2a", 0.0635, 0, 0.2366], ["Zn", "2a", 0.0664, 0.3882, 0.2273], ["Zn", "2a", 0.1936, 0.7517, 0.0823], ["Zn", "2a", 0.2518, 0.0068, 0.7402], ["Zn", "2a", 0.2607, 0.3816, 0.7376], ["Zn", "2a", 0.285, 0.7031, 0.3885], ["Zn", "2a", 0.3976, 0.4536, 0.2069], ["Zn", "2a", 0.4403, 0.0301, 0.2824], ["V", "2a", 0.0425, 0.7037, 0.5565], ["V", "2a", 0.144, 0.1748, 0.0035], ["V", "2a", 0.3598, 0.1894, 0.5202], ["V", "2a", 0.4678, 0.6776, 0.9696], ["O", "2a", 0.0115, 0.1824, 0.0794], ["O", "2a", 0.0581, 0.878, 0.6616], ["O", "2a", 0.0796, 0.5307, 0.6683], ["O", "2a", 0.0716, 0.3144, 0.8707], ["O", "2a", 0.131, 0.1964, 0.6013], ["O", "2a", 0.1377, 0.9768, 0.9455], ["O", "2a", 0.1848, 0.718, 0.5096], ["O", "2a", 0.1863, 0.1892, 0.3658], ["O", "2a", 0.2214, 0.5411, 0.2342], ["O", "2a", 0.2591, 0.8911, 0.2555], ["O", "2a", 0.3205, 0.2277, 0.1486], ["O", "2a", 0.3456, 0.195, 0.8852], ["O", "2a", 0.3461, 0.6294, 0.0454], ["O", "2a", 0.3825, 0.3713, 0.6076], ["O", "2a", 0.3972, 0.0253, 0.6404], ["O", "2a", 0.4154, 0.8555, 0.878], ["O", "2a", 0.4482, 0.5263, 0.8454], ["O", "2a", 0.4987, 0.1765, 0.4597]], "relaxed_in": "r²SCAN", "starting_structure": "a measured one from the Crystallography Open Database"}, "ground_state": {"method": "r²SCAN", "program": "our DFT code", "energy_above_hull_meV_per_atom": 8, "magnetic_order": "none"}, "notes_on_the_results": {"notes": ["Charges from +1 to −1 were calculated, in a supercell of 120 atoms whose images lie 10.4 Å apart. There, at one mean-value k-point, away from Γ, VASP relaxed ten defect structures with PBEsol, and then, with r²SCAN, the best at each charge that the defect held. A relaxation stops, often at its first step in the second functional, once it is predicted to gain under 4 meV more in the first or 8 meV in the second, and that gain is counted. One that runs out of steps may have up to 50 meV left. The size correction (after Kumagai and Oba) uses a static permittivity of 10.6 to 14.1 by axis. Of three sites it is on the one that is lowest at a charge of +1, by 0.25 and 0.31 eV in PBEsol. Its other charges were started only there, and on another site its levels may differ. Of the 18 sites that O has, only three were calculated.", "VASP then ran HSE06 on two of the defect's structures and on the perfect cell, with the atoms held. Those are the states that were stable in r²SCAN or might become so, and the hybrid hasn't tested any other charge. The valence-band top is the perfect cell's highest level, moved by r²SCAN's step from its k-point to the true top, and the gap of 4.0 eV is HSE06's by our DFT code.", "As the Fermi level rises through the gap, the defect's charge goes from +1 to 0. (+1/0) lies 2.58 eV above the valence-band top and 1.41 eV below the conduction-band bottom. No negative state was found to be stable in the gap.", "Counting from the valence-band top, the study from r²SCAN's energies, in the same gap, has (+1/0) at 2.92 eV.", "At a charge of +1, it has 3 Zn at 2.03 to 2.34 Å and 1 V at 2.32 Å, where O had 1 V at 1.78 Å and 3 Zn at 2.00 to 2.16 Å. At a charge of 0, with one unpaired electron and 88% of the atoms' spin on one V, it has 3 Zn at 2.03 to 2.24 Å and 1 V at 2.29 Å, where O had 1 V at 1.78 Å and 3 Zn at 2.00 to 2.16 Å.", "At a charge of −1 the extra electrons spread widely from each of the search's usual starting structures that settled in PBEsol, whose conduction band lies too low. So four distorted starting structures were relaxed again at a k-point where that band lies 0.06 eV higher. None gave a settled structure with those electrons localised in the gap. A DX centre isn't ruled out."]}, "run_times": {"this_property": ["Our DFT code, r²SCAN single point (60 atoms, 16 k-points): 45 s on 4 vCPUs (Intel Xeon 6975P-C).", "Our DFT code, HSE06 single point with band energies (60 atoms, 20 k-points, bands at 2 k-points): 34 min on 32 vCPUs (AMD EPYC).", "Our DFT code, r²SCAN single point with band energies (60 atoms, 30 k-points, bands at 4 k-points): 80 s on 4 vCPUs (AMD EPYC 9R45).", "Our DFT code, r²SCAN DFPT Γ-point phonons, permittivity and Born charges with their ground state (60 atoms, 24 k-points, further k-points of its own for the field's response): 14 min on 16 vCPUs (AMD EPYC).", "pydefect, finite-size charge corrections, 10 runs: 2 to 4 s each on 4 vCPUs, summing to 27 s.", "Its runs, timed or not, include those on the perfect crystal, and the semilocal search for the defect's structures."]}}